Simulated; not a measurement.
{"material": "amorphous SiO₂/largely crystalline HfO₂ with an oxide layer of 50% Mg and 50% U", "family": "dipole layers between amorphous silica and largely crystalline hafnia", "design": {"dopant": "U", "codopant": "Mg", "share": 50}, "added_cations_1e14_per_cm2": {"Mg": 3.63, "U": 3.63}, "method": "Learned potentials made this structure. NEP89 quenched the two films, and PET-MAD relaxed them, and then, with every mass set to 25 u, melted the middle of the stack at 5000 K, held it at 3200 K for 4.5 ps, cooled it to 1400 K in 9 ps and then to 100 K, and relaxed it. r²SCAN at 500 eV (PAW, Γ point, dipole correction) then relaxed it for up to 12 steps, towards 0.12 eV/Å. Atoms tagged 0 stayed where the potentials put them, and those tagged 2 moved as one body. The undoped stacks' and crystalline oxides' values were calculated beforehand in the DFT code, with the same PAW files. A threshold shift is the vacuum step of a blank, which is the same stack with a layer of HfO₂, less this stack's.", "check_against_measurements": "This method missed its check: for six elements, differences between mean shifts were 0.32 V off, where 0.25 was allowed and predicting no change gives 0.44. That supports a large change's direction, and not its size. The other quantities are unchecked. No measured shift was compared for U.", "limits": "There is no silicon channel, gate metal or fixed charge, and the layer was put at the interface by hand. The potentials have no explicit long-range electrostatics. PET-MAD's energies favour large dipoles more than r²SCAN's do, so it probably exaggerates differences between layers. The slab's free faces can set its gap. The melt's height is fixed by an assumed volume for each oxide, which the added thickness mostly repeats.", "note": "This is one small glass. Its step scatters from glass to glass by 0.6 to 1.2 V, depending on the layer, so only the mean of many is a prediction. A state's shares are as the DFT code divides it among the atoms, and another division would give other shares.", "zero_of_the_shifts": "The blank only adds HfO₂ to HfO₂, which should shift nothing, yet its vacuum step lies 0.26 ± 0.05 V from that of the stack with no layer, for an unknown cause. So the zero of these shifts is unsure by about that much, and those from the blank were mostly more negative than the measured ones.", "threshold_shift_of_all_cells_V": {"mean": -0.366, "standard_error": 0.068, "cells": 126, "mean_from_the_stack_with_no_layer": -0.092}, "r2SCAN": {"vacuum_step_hafnia_less_silica_eV": -0.918, "slab_gap_eV": 1.225, "highest_filled_state_shares": {"O": 0.95, "Si": 0.03, "Hf": 0.0, "U": 0.0, "Mg": 0.02}, "lowest_empty_state_shares": {"O": 0.08, "Si": 0.0, "Hf": 0.0, "U": 0.92, "Mg": 0.0}, "threshold_shift_V": -0.771, "largest_force_left_eV_per_angstrom": 0.249, "dopants": {"Mg": {"effective_coordination_number": 3.94, "oxygen_bond_angstrom": 2.005, "share_of_its_oxygens_on_Si": 0.62, "share_of_its_oxygens_on_Hf": 0.38}, "U": {"effective_coordination_number": 4.19, "oxygen_bond_angstrom": 1.976, "share_of_its_oxygens_on_Si": 0.24, "share_of_its_oxygens_on_Hf": 0.53}}, "Si_O_Si_bridges": 41, "oxygens_on_one_Si": 14, "O_O_bonds": 0}, "structure_from_the_learned_potentials": {"cell_angstrom": [10.5, 10.5, 29.0], "elements": "O O O O O O O O O Si O O Si Si O Si Si Si O O O O O O O Si O O O O O Si O O O O O O O O O O Si Si Si O Si O O O Si O O O Si Si O O Si Si Si O Si O Si Si O O Si O Si Si O Hf O O O O O O O Hf Hf O O O Hf Hf O Hf O O O Hf Hf O Hf O O O Hf O O O O O O Hf O O O O Hf O O Hf O Hf Hf O O O O Hf O Hf O O O O O Hf O Hf Hf O Hf Hf O Hf O Hf O O O O O O U U O O O O Mg O O O O O O O Mg O U Mg Mg U", "tags": "100100010010101110101101110110001101111000110010000000101110111110110000222121121221112121122211111112121211212221111122122112111222221221222122111111111111111111111111", "positions_angstrom": [[2.247, 2.478, 9.957], [7.977, 2.748, 6.705], [0.426, 9.484, 7.288], [7.549, 0.668, 15.056], [2.584, 2.646, 5.578], [4.185, 0.449, 6.039], [9.515, 9.741, 5.101], [1.622, 5.767, 9.714], [2.039, 4.202, 7.604], [7.746, 1.691, 7.901], [10.462, 9.279, 12.153], [6.371, 1.012, 7.444], [3.258, 1.851, 8.863], [0.568, 9.525, 5.661], [5.545, 3.712, 13.213], [5.082, 4.327, 9.009], [2.182, 5.836, 11.247], [9.56, 9.828, 8.075], [6.735, 10.4, 9.772], [1.297, 8.131, 5.164], [8.414, 6.054, 10.053], [4.154, 0.654, 9.595], [8.597, 4.931, 5.464], [8.196, 8.238, 11.468], [7.64, 2.214, 9.462], [2.168, 2.779, 11.547], [0.085, 3.268, 6.076], [6.588, 6.278, 12.064], [5.076, 3.938, 10.592], [8.351, 9.051, 7.32], [9.152, 0.88, 7.905], [5.559, 10.349, 6.697], [3.668, 2.207, 12.042], [1.227, 6.925, 12.093], [2.138, 6.81, 7.34], [1.002, 1.93, 12.265], [9.684, 9.396, 9.611], [6.233, 1.751, 11.679], [1.915, 4.334, 11.87], [9.245, 4.48, 8.048], [2.243, 1.184, 7.73], [7.773, 6.522, 7.415], [8.074, 6.602, 11.572], [3.867, 8.68, 14.081], [9.147, 3.828, 6.54], [1.614, 5.299, 5.281], [5.137, 2.97, 11.861], [8.038, 7.598, 5.078], [1.598, 0.23, 5.328], [6.657, 4.666, 8.675], [1.607, 3.85, 6.086], [4.051, 5.562, 8.598], [10.165, 6.702, 6.444], [6.602, 9.758, 5.557], [7.322, 1.124, 10.638], [1.216, 6.734, 6.004], [3.37, 4.465, 15.319], [2.347, 9.353, 11.181], [5.239, 9.87, 9.441], [2.69, 1.112, 6.161], [4.992, 5.091, 18.208], [4.454, 9.976, 13.406], [9.214, 9.452, 11.163], [4.896, 8.951, 10.652], [1.434, 8.602, 12.182], [8.066, 5.465, 8.595], [4.384, 2.954, 8.356], [8.559, 0.447, 11.445], [8.619, 6.443, 6.042], [5.19, 9.317, 7.929], [2.451, 5.576, 8.352], [8.099, 9.102, 5.708], [5.518, 3.944, 22.104], [4.049, 7.444, 23.492], [2.753, 2.197, 23.867], [1.583, 5.607, 20.316], [5.195, 9.194, 23.917], [3.986, 8.341, 18.703], [3.631, 8.721, 15.697], [8.048, 3.946, 21.914], [1.771, 9.679, 17.33], [6.635, 5.694, 22.395], [1.384, 2.197, 22.392], [2.551, 1.662, 17.524], [6.063, 9.961, 17.382], [4.146, 3.681, 18.174], [1.386, 9.196, 22.39], [7.798, 9.707, 16.333], [10.446, 2.194, 23.918], [6.377, 0.407, 19.272], [2.148, 8.699, 13.713], [2.754, 9.199, 23.864], [2.752, 5.7, 23.866], [4.048, 0.444, 23.494], [2.591, 4.043, 19.635], [1.949, 2.234, 20.209], [7.764, 4.062, 19.76], [4.96, 6.127, 16.969], [1.552, 4.198, 17.915], [6.803, 5.713, 20.399], [9.784, 1.767, 18.024], [2.798, 7.446, 21.907], [4.092, 5.677, 19.474], [5.193, 5.693, 23.917], [9.718, 9.091, 16.802], [8.003, 5.697, 23.871], [10.006, 7.956, 14.383], [7.794, 7.448, 19.818], [0.268, 3.947, 22.105], [6.649, 9.218, 20.254], [0.269, 7.446, 22.104], [10.447, 9.196, 23.917], [9.299, 7.446, 23.497], [1.154, 7.229, 18.436], [6.834, 2.272, 20.119], [0.23, 9.02, 18.597], [8.754, 5.916, 18.713], [5.03, 8.208, 17.096], [4.047, 3.943, 23.495], [8.049, 0.446, 21.913], [8.112, 0.727, 17.962], [8.005, 2.198, 23.872], [8.05, 7.445, 21.913], [7.506, 6.094, 16.787], [1.784, 9.173, 20.181], [6.636, 2.196, 22.397], [0.274, 0.101, 14.666], [8.455, 2.804, 13.783], [10.068, 2.336, 16.149], [2.798, 0.446, 21.908], [5.52, 0.446, 22.105], [9.301, 0.444, 23.496], [0.27, 0.446, 22.101], [1.384, 5.697, 22.391], [2.684, 7.318, 19.753], [5.195, 2.195, 23.922], [6.636, 9.195, 22.394], [2.535, 0.486, 19.396], [5.522, 7.445, 22.104], [9.298, 3.945, 23.499], [8.004, 9.198, 23.87], [1.157, 8.892, 15.637], [2.796, 3.946, 21.91], [10.446, 5.696, 23.92], [1.322, 6.828, 15.631], [6.88, 4.833, 15.237], [4.458, 0.718, 19.298], [4.622, 7.321, 13.675], [2.952, 3.089, 16.379], [6.881, 2.67, 14.806], [7.024, 7.913, 15.761], [9.092, 5.949, 12.671], [9.454, 3.365, 19.031], [5.335, 2.398, 15.781], [5.711, 5.658, 13.769], [2.099, 2.05, 14.783], [0.371, 4.178, 14.237], [3.682, 6.186, 11.346], [9.377, 5.769, 16.193], [0.388, 0.542, 19.017], [9.3, 8.654, 19.811], [6.551, 4.551, 18.107], [5.036, 7.397, 11.696], [6.763, 7.502, 18.142], [0.163, 1.995, 14.212], [3.824, 10.444, 11.67], [0.089, 5.599, 17.878], [10.444, 6.13, 14.287]]}, "structure_after_r2SCAN": {"cell_angstrom": [10.5, 10.5, 29.0], "elements": "O O O O O O O O O Si O O Si Si O Si Si Si O O O O O O O Si O O O O O Si O O O O O O O O O O Si Si Si O Si O O O Si O O O Si Si O O Si Si Si O Si O Si Si O O Si O Si Si O Hf O O O O O O O Hf Hf O O O Hf Hf O Hf O O O Hf Hf O Hf O O O Hf O O O O O O Hf O O O O Hf O O Hf O Hf Hf O O O O Hf O Hf O O O O O Hf O Hf Hf O Hf Hf O Hf O Hf O O O O O O U U O O O O Mg O O O O O O O Mg O U Mg Mg U", "tags": "100100010010101110101101110110001101111000110010000000101110111110110000222121121221112121122211111112121211212221111122122112111222221221222122111111111111111111111111", "positions_angstrom": [[2.184, 2.41, 9.997], [7.977, 2.748, 6.705], [0.426, 9.484, 7.288], [7.141, 0.837, 15.138], [2.584, 2.646, 5.578], [4.185, 0.449, 6.039], [9.515, 9.741, 5.101], [1.623, 5.795, 9.718], [2.039, 4.202, 7.604], [7.746, 1.691, 7.901], [10.453, 9.265, 12.151], [6.371, 1.012, 7.444], [3.224, 1.849, 8.889], [0.568, 9.525, 5.661], [5.489, 3.726, 13.281], [5.084, 4.332, 9.038], [2.098, 5.796, 11.284], [9.56, 9.828, 8.075], [6.721, 10.415, 9.776], [1.297, 8.131, 5.164], [8.364, 6.077, 10.052], [4.122, 0.642, 9.603], [8.597, 4.931, 5.464], [8.179, 8.259, 11.465], [7.639, 2.221, 9.458], [2.111, 2.761, 11.587], [0.085, 3.268, 6.076], [6.468, 6.366, 12.044], [5.116, 3.972, 10.625], [8.351, 9.051, 7.32], [9.152, 0.88, 7.905], [5.559, 10.349, 6.697], [3.64, 2.274, 12.052], [1.16, 6.893, 12.162], [2.138, 6.81, 7.34], [1.022, 1.902, 12.408], [9.686, 9.4, 9.616], [6.209, 1.779, 11.662], [1.742, 4.302, 11.846], [9.245, 4.48, 8.048], [2.243, 1.184, 7.73], [7.773, 6.522, 7.415], [7.952, 6.645, 11.533], [3.798, 8.81, 14.109], [9.147, 3.828, 6.54], [1.614, 5.299, 5.281], [5.127, 2.992, 11.893], [8.038, 7.598, 5.078], [1.598, 0.23, 5.328], [6.657, 4.666, 8.675], [1.607, 3.85, 6.086], [4.051, 5.562, 8.598], [10.165, 6.702, 6.444], [6.602, 9.758, 5.557], [7.301, 1.144, 10.639], [1.216, 6.734, 6.004], [3.068, 4.368, 15.497], [2.356, 9.169, 11.13], [5.234, 9.879, 9.433], [2.69, 1.112, 6.161], [4.782, 5.258, 18.331], [4.321, 10.075, 13.33], [9.201, 9.47, 11.161], [4.881, 8.95, 10.628], [1.41, 8.558, 12.191], [8.066, 5.465, 8.595], [4.353, 2.957, 8.42], [8.546, 0.461, 11.441], [8.619, 6.443, 6.042], [5.19, 9.317, 7.929], [2.451, 5.576, 8.352], [8.099, 9.102, 5.708], [5.315, 4.099, 22.231], [3.845, 7.6, 23.618], [2.55, 2.353, 23.993], [1.341, 5.73, 20.409], [4.992, 9.35, 24.044], [3.63, 8.617, 18.813], [3.862, 8.918, 15.705], [7.845, 4.101, 22.041], [1.466, 9.571, 16.86], [6.432, 5.85, 22.522], [1.181, 2.353, 22.518], [2.687, 1.562, 17.757], [5.88, 10.088, 17.651], [3.966, 3.822, 18.371], [1.182, 9.352, 22.516], [7.515, 9.92, 16.473], [10.243, 2.35, 24.045], [6.243, 0.56, 19.47], [2.025, 8.843, 13.748], [2.55, 9.354, 23.991], [2.549, 5.856, 23.992], [3.845, 0.6, 23.621], [2.388, 4.183, 19.784], [1.704, 2.397, 20.379], [7.57, 4.214, 19.884], [4.705, 6.25, 17.062], [1.347, 4.096, 18.025], [6.636, 5.857, 20.528], [9.617, 1.944, 18.042], [2.595, 7.602, 22.034], [3.864, 5.872, 19.578], [4.99, 5.849, 24.043], [9.433, 9.311, 16.722], [7.8, 5.852, 23.997], [9.455, 7.949, 14.293], [7.636, 7.624, 19.931], [0.065, 4.102, 22.232], [6.496, 9.346, 20.407], [0.066, 7.602, 22.23], [10.244, 9.351, 24.044], [9.096, 7.601, 23.624], [0.98, 7.321, 18.479], [6.647, 2.45, 20.268], [0.167, 9.178, 18.423], [8.547, 6.044, 18.793], [4.82, 8.342, 17.298], [3.844, 4.099, 23.622], [7.845, 0.601, 22.039], [7.956, 0.898, 18.107], [7.801, 2.353, 23.998], [7.847, 7.6, 22.039], [7.311, 6.247, 16.947], [1.501, 9.319, 20.283], [6.432, 2.352, 22.523], [-0.361, 0.276, 14.421], [8.245, 2.926, 13.751], [9.419, 2.439, 16.118], [2.595, 0.602, 22.035], [5.317, 0.602, 22.231], [9.098, 0.6, 23.622], [0.066, 0.601, 22.227], [1.18, 5.853, 22.518], [2.441, 7.475, 19.865], [4.992, 2.35, 24.048], [6.433, 9.351, 22.521], [2.421, 0.641, 19.785], [5.319, 7.6, 22.23], [9.095, 4.101, 23.625], [7.801, 9.354, 23.996], [0.535, 9.092, 15.302], [2.592, 4.102, 22.037], [10.242, 5.852, 24.046], [0.99, 6.992, 15.373], [6.718, 5.004, 15.303], [4.331, 0.862, 19.652], [4.446, 7.41, 13.64], [2.892, 2.98, 16.593], [6.797, 2.87, 14.99], [6.849, 8.073, 16.007], [8.941, 5.892, 12.624], [9.255, 3.506, 19.093], [5.26, 2.629, 16.033], [5.534, 5.74, 13.732], [1.63, 1.941, 15.211], [0.243, 4.153, 14.288], [3.617, 6.056, 11.454], [9.19, 5.837, 16.266], [0.436, 0.692, 18.788], [9.076, 8.828, 19.474], [6.339, 4.702, 18.223], [4.856, 7.422, 11.682], [6.459, 7.532, 18.362], [-0.112, 2.175, 14.226], [3.731, 10.419, 11.581], [-0.114, 5.622, 18.07], [10.111, 6.16, 14.297]]}, "run_times": ["melt and quench of 2 cells with the learned potential PET-MAD, 64 runs (168 atoms): 2,465 to 4,937 s each on 4 vCPUs (AMD EPYC, Intel Xeon).", "r²SCAN relaxation, 128 runs (168 atoms): 427 to 2,432 s each on 16 vCPUs (AMD EPYC, Intel Xeon).", "HSE06 single point, 4 runs (168 atoms): 837 to 1,033 s each on 16 vCPUs (AMD EPYC)."]}